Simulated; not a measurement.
{"formula": "La3FeO7", "space_group": "Cmcm", "property": "magnetic ground state among collinear orders", "method": {"name": "r²SCAN+U (U = 2.5 eV on Fe)", "program": "dft", "known_error": "On oxides and halides with a U in our tests, it told rightly whether a magnet has a net moment or is an antiferromagnet in 158 of 184, missed measured ordered moments by 0.3 μB on average, and gave an order to 10 of 11 that really have none. Its competing phases and elements may have used one too. Put on one zero, their energies agreed within 0.13 meV per atom in nine of ten, but about one magnetic run in fifty ended in another state."}, "notes": ["The moments are spins alone, and a site's is that within a sphere whose radius is about 0.4 of its atom's shortest bond.", "A label such as O1 counts that element's sites, in the structure's order.", "The polarisation is averaged over about 0.1 eV.", "Moments that are too large can reverse the polarisation's sign, as they do in iron."], "caution": "Some of these results are doubtful; see the notes after them.", "structure": {"cell": {"a": 11.216, "b": 7.284, "c": 7.57}, "sites": [["La", "4a", 0, 0, 0], ["La", "8g", 0.2144, 0.3305, 0.25], ["Fe", "4b", 0, 0.5, 0], ["O", "4c", 0, 0.4233, 0.25], ["O", "8g", 0.1303, 0.0363, 0.25], ["O", "16h", 0.1192, 0.3244, 0.5403]], "relaxed_in": "r²SCAN+U (U = 2.5 eV on Fe)", "starting_structure": "a guess, made by putting other elements into another crystal's structure, and relaxing or resizing it with learned potentials"}, "values": {"magnetic_order": "ferromagnetic", "kind_of_order_is_decided_in_this_method": false, "net_moment_μB_per_formula_unit": 3.15, "magnetisation_T": 0.24, "site_moments_μB": {"Fe": 2.93, "O1": -0.12}, "spin_polarisation_at_fermi_level_percent": 6, "list_of_orders": [{"order": "parallel spins", "energy_meV_per_magnetic_atom": 0}, {"order": "spins opposed in none of the Fe–Fe pairs at 3.79 Å and half at 6.69 Å", "energy_meV_per_magnetic_atom": 1.4}, {"order": "spins opposed in none of the Fe–Fe pairs at 3.79 Å and all at 6.69 Å", "energy_meV_per_magnetic_atom": 3.5}, {"order": "spins opposed in half of the Fe–Fe pairs at 3.79 Å and half at 6.69 Å", "energy_meV_per_magnetic_atom": 30}, {"order": "spins opposed in all of the Fe–Fe pairs at 3.79 Å and all at 6.69 Å", "energy_meV_per_magnetic_atom": 40}]}, "ground_state": {"method": "r²SCAN+U", "program": "dft", "energy_above_hull_meV_per_atom": 99}, "notes_on_the_results": {"notes": ["By their coarse meshes of k-points, the list's energies can be several meV off.", "The magnetic order is undecided, since the lowest states are too close to rank with confidence. One of them has opposed spins and no net moment, and the values are for another. The pairs that O bridges at over 140° are Fe–O–Fe at 3.79 Å (147°).", "This is the lowest state found from 15 collinear starts. The list's distances and energies, per Fe, are from rougher runs with fewer k-points, on the structure relaxed from parallel spins. With the full k-points, and relaxed only where that promised a gain, the best other state lies 1.2 meV per Fe higher. The list leaves out further states, from +30 up.", "The electrons with a U may settle in several states, and this is the lowest that a search found in this cell.", "It isn't a half-metal: the minority spin has a gap of 1.60 eV, but the Fermi level lies 0.12 eV below it.", "The crystal comes out as a metal with its U, which suits insulators: a U favours moments, and an order of charges or orbitals that would open a gap can be missed."]}}